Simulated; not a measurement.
{"series": "Crystals of Ga with 1 ligand bound by 1 Cl, 2 ligands bound by 1 N and 1 O", "what_changes": "the ligands, or the crystal's form", "about": "These values are gathered from the members' own records, and the series may have further members that aren't given here. A pair of members is compared in the methods that have both. The methods disagree on it if two put it in opposite orders, each by more than any stated margin, and it's otherwise too close to tell if one is within that margin. Signs are counted likewise. A percentage is null where the mean size is within the margin. Agreement between methods doesn't show that they're right.", "quantities": [{"quantity": "the static energy of sublimation, in kJ/mol", "methods_and_checks": ["Plane-wave PAW DFT in VASP 6.6.1, at 520 eV, without spin–orbit coupling. rev-vdW-DF2 relaxed the crystal, with its cell and in its starting symmetry unless a mode at Γ proved clearly unstable, and the free molecule. r²SCAN-D4, r²SCAN+rVV10 and, in all but the dearest crystals, PBE0-D4 are single points on those structures. The compound is taken to stay this crystal and to evaporate whole: melting, other crystal forms, the loss of a ligand and decomposition weren't calculated, so a value doesn't show that it can be sublimed. In a check against measurements, rev-vdW-DF2 met our marks for enthalpies and temperatures, but missed our mark for changes between like compounds. They're mostly halides, carbonyls, cyclopentadienyls and β-diketonates, with no amide or alkoxide. Some vibrations, single points and gases' shapes were redone after its first scores. On 69 measured crystals the enthalpy's mean error was 13% in rev-vdW-DF2, 13% in r²SCAN-D4, 19% in r²SCAN+rVV10 and 11% in PBE0-D4, with biases of +8%, +3%, +17% and +3%. Part of that is the measurements', as two of one compound differ by 13% on average, in the 39 that have several. In rev-vdW-DF2 the change between 92 like pairs was off by 14 kJ/mol (81% of its mean size), with the right sign in 40 of the 53 changes of 10 kJ/mol or more. On 29, the kelvins at which a measured pressure is reached were off by 8%, 12%, 8% and 12%, in that order of methods, and the pressures by a mean 1.0, 1.6, 1.0 and 1.7 powers of ten. For the 16 metal-organics, hypothetical packings included, log10 of the calculated pressure over the measured one averaged +1.2, +1.9, +0.1 and +2.4, and 9 M(acac)3's entropies of sublimation were 12 to 20% too high, which r²SCAN+rVV10's high enthalpies offset. Hypothetical packings were off by 24% in 25 enthalpies and 15% in 6 temperatures, in rev-vdW-DF2. The worst temperature, ZrBr4's, was off by -44%."], "members": [{"member": "Ga(dmae)2Cl (dmae is CN(C)CC[O-]) in Pna2_1, COD 7051963", "rev-vdW-DF2": 109.3, "r²SCAN-D4": 101.7, "r²SCAN+rVV10": 113.0, "PBE0-D4": 98.6}, {"member": "Ga(dmap)2Cl (dmap is CN(C)CC(C)[O-]) in P-1, COD 7051961", "rev-vdW-DF2": 115.5, "r²SCAN-D4": 106.8, "r²SCAN+rVV10": 120.4, "PBE0-D4": 102.8}, {"member": "Ga(C10H18NO2)2Cl (C10H18NO2 is CCOCCCN=C(C)C=C(C)[O-]) in P2_1/c, COD 7056887", "rev-vdW-DF2": 181.7, "r²SCAN-D4": 165.4, "r²SCAN+rVV10": 188.4, "PBE0-D4": 157.4}], "agreement": {"margin": 2.0, "all methods": {"on_each_member's_sign": {"agree": 3, "disagree": 0}, "on_each_pair's_order": {"agree": 3, "disagree": 0}}, "r²SCAN-D4 against rev-vdW-DF2": {"on_each_member's_sign": {"agree": 3, "disagree": 0}, "on_each_pair's_order": {"agree": 3, "disagree": 0}, "mean_difference": -10.9, "mean_absolute_difference_as_percent_of_the_mean_size": 8.0, "mean_absolute_difference_in_changes_between_members_as_percent_of_their_mean_size": 12.0}, "r²SCAN+rVV10 against rev-vdW-DF2": {"on_each_member's_sign": {"agree": 3, "disagree": 0}, "on_each_pair's_order": {"agree": 3, "disagree": 0}, "mean_difference": 5.1, "mean_absolute_difference_as_percent_of_the_mean_size": 3.8, "mean_absolute_difference_in_changes_between_members_as_percent_of_their_mean_size": 4.1}, "PBE0-D4 against rev-vdW-DF2": {"on_each_member's_sign": {"agree": 3, "disagree": 0}, "on_each_pair's_order": {"agree": 3, "disagree": 0}, "mean_difference": -15.9, "mean_absolute_difference_as_percent_of_the_mean_size": 11.7, "mean_absolute_difference_in_changes_between_members_as_percent_of_their_mean_size": 18.8}}}, {"quantity": "the temperature at which the crystal's vapour pressure is 133 Pa, in K", "methods_and_checks": ["Plane-wave PAW DFT in VASP 6.6.1, at 520 eV, without spin–orbit coupling. rev-vdW-DF2 relaxed the crystal, with its cell and in its starting symmetry unless a mode at Γ proved clearly unstable, and the free molecule. r²SCAN-D4, r²SCAN+rVV10 and, in all but the dearest crystals, PBE0-D4 are single points on those structures. The compound is taken to stay this crystal and to evaporate whole: melting, other crystal forms, the loss of a ligand and decomposition weren't calculated, so a value doesn't show that it can be sublimed. Every method shares rev-vdW-DF2's harmonic vibrations. The crystal has no thermal expansion or disorder, which overstates the entropy of sublimation and the pressure. The gas is ideal, with one conformer and any mirror image. Above its melting point the real pressure is the liquid's, which is lower. In a check against measurements, rev-vdW-DF2 met our marks for enthalpies and temperatures, but missed our mark for changes between like compounds. They're mostly halides, carbonyls, cyclopentadienyls and β-diketonates, with no amide or alkoxide. Some vibrations, single points and gases' shapes were redone after its first scores. On 69 measured crystals the enthalpy's mean error was 13% in rev-vdW-DF2, 13% in r²SCAN-D4, 19% in r²SCAN+rVV10 and 11% in PBE0-D4, with biases of +8%, +3%, +17% and +3%. Part of that is the measurements', as two of one compound differ by 13% on average, in the 39 that have several. In rev-vdW-DF2 the change between 92 like pairs was off by 14 kJ/mol (81% of its mean size), with the right sign in 40 of the 53 changes of 10 kJ/mol or more. On 29, the kelvins at which a measured pressure is reached were off by 8%, 12%, 8% and 12%, in that order of methods, and the pressures by a mean 1.0, 1.6, 1.0 and 1.7 powers of ten. For the 16 metal-organics, hypothetical packings included, log10 of the calculated pressure over the measured one averaged +1.2, +1.9, +0.1 and +2.4, and 9 M(acac)3's entropies of sublimation were 12 to 20% too high, which r²SCAN+rVV10's high enthalpies offset. Hypothetical packings were off by 24% in 25 enthalpies and 15% in 6 temperatures, in rev-vdW-DF2. The worst temperature, ZrBr4's, was off by -44%."], "members": [{"member": "Ga(dmae)2Cl (dmae is CN(C)CC[O-]) in Pna2_1, COD 7051963", "rev-vdW-DF2": 399.0, "r²SCAN-D4": 369.0, "r²SCAN+rVV10": 413.0, "PBE0-D4": 357.0}, {"member": "Ga(dmap)2Cl (dmap is CN(C)CC(C)[O-]) in P-1, COD 7051961", "rev-vdW-DF2": 401.0, "r²SCAN-D4": 369.0, "r²SCAN+rVV10": 419.0, "PBE0-D4": 355.0}], "agreement": {"margin": 5.0, "all methods": {"on_each_member's_sign": {"agree": 2, "disagree": 0}, "on_each_pair's_order": {"agree": 0, "disagree": 0, "too_close_to_tell": 1}}, "r²SCAN-D4 against rev-vdW-DF2": {"on_each_member's_sign": {"agree": 2, "disagree": 0}, "on_each_pair's_order": {"agree": 0, "disagree": 0, "too_close_to_tell": 1}, "mean_difference": -31.0, "mean_absolute_difference_as_percent_of_the_mean_size": 7.8, "mean_absolute_difference_in_changes_between_members_as_percent_of_their_mean_size": null}, "r²SCAN+rVV10 against rev-vdW-DF2": {"on_each_member's_sign": {"agree": 2, "disagree": 0}, "on_each_pair's_order": {"agree": 0, "disagree": 0, "too_close_to_tell": 1}, "mean_difference": 16.0, "mean_absolute_difference_as_percent_of_the_mean_size": 4.0, "mean_absolute_difference_in_changes_between_members_as_percent_of_their_mean_size": null}, "PBE0-D4 against rev-vdW-DF2": {"on_each_member's_sign": {"agree": 2, "disagree": 0}, "on_each_pair's_order": {"agree": 0, "disagree": 0, "too_close_to_tell": 1}, "mean_difference": -44.0, "mean_absolute_difference_as_percent_of_the_mean_size": 11.0, "mean_absolute_difference_in_changes_between_members_as_percent_of_their_mean_size": null}}}]}